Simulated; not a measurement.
{"formula": "C14H16ClNO2", "space_group": "P2_1", "property": "relaxed structure and formation energy", "method": {"name": "r²SCAN+rVV10", "program": "dft", "known_error": "On molecular and organic crystals with hydrogen in our tests, none with a Hubbard U, it put 14 formation energies 0.1 eV per atom below their measured enthalpies, and made volumes 5% too small, on average. Its competing phases and elements may have used any of our builds. Put on one zero, their energies agreed within 0.13 meV per atom in nine of ten, but about one magnetic run in fifty ended in another state."}, "notes": ["The hull is built from a list of measured and predicted phases of these elements, in the same method. Most of those were relaxed by a learned potential and then loosely by DFT, which in a few left the potential's cell as it was.", "The formation energy leaves out zero-point energy, which matters with so much hydrogen.", "The cohesive energy is relative to free atoms, and not to free molecules.", "An organic compound can lie far above the hull and still keep, since its bonds change only over high barriers.", "The groups are judged by their atoms' distances, and leave out bonds to metals.", "A label such as C1 counts that element's sites, in the structure's order.", "The formation energy is relative to graphite, H₂ molecules, O₂ molecules, N₂ molecules and Cl₂ molecules.", "Our list of phases has no other structure of this formula, so none was compared.", "In a crystal of molecules, the gap in r²SCAN+rVV10 was typically 35 to 45% narrower than by G₀W₀ in our tests."], "structure": {"cell": {"a": 7.467, "b": 9.186, "c": 9.059, "beta": 97.68}, "sites": [["C", "2a", 0.0125, 0, 0.1442], ["C", "2a", 0.0204, 0.5906, 0.7397], ["C", "2a", 0.0839, 0.3706, 0.8783], ["C", "2a", 0.1475, 0.5548, 0.6469], ["C", "2a", 0.1939, 0.0699, 0.7019], ["C", "2a", 0.2113, 0.3319, 0.786], ["C", "2a", 0.2419, 0.4249, 0.6706], ["C", "2a", 0.3012, 0.1837, 0.8012], ["C", "2a", 0.2989, 0.9049, 0.4992], ["C", "2a", 0.3357, 0.9649, 0.6568], ["C", "2a", 0.3637, 0.7127, 0.005], ["C", "2a", 0.3786, 0.7634, 0.1664], ["C", "2a", 0.4516, 0.2165, 0.0482], ["C", "2a", 0.4902, 0.5525, 0.3182], ["H", "2a", 0.06, 0.2991, 0.969], ["H", "2a", 0.1119, 0.0304, 0.0728], ["H", "2a", 0.0914, 0.0194, 0.7602], ["H", "2a", 0.1253, 0.1249, 0.6034], ["H", "2a", 0.1714, 0.6243, 0.5551], ["H", "2a", 0.1638, 0.8575, 0.4782], ["H", "2a", 0.2553, 0.7429, 0.215], ["H", "2a", 0.2692, 0.7821, 0.934], ["H", "2a", 0.3065, 0.9917, 0.4178], ["H", "2a", 0.3367, 0.396, 0.5948], ["H", "2a", 0.3109, 0.6016, -0.0034], ["H", "2a", 0.3551, 0.8739, 0.7354], ["H", "2a", 0.3974, 0.8212, 0.4814], ["H", "2a", 0.4034, 0.329, 0.0544], ["H", "2a", 0.4095, 0.8797, 0.1756], ["H", "2a", 0.4549, 0.1676, 0.1583], ["O", "2a", 0.3214, 0.133, 0.9519], ["O", "2a", 0.3431, 0.5158, 0.3505], ["N", "2a", 0.4763, 0.1818, 0.7482], ["Cl", "2a", 0.104, 0.2504, 0.2931]], "relaxed_in": "r²SCAN+rVV10", "before_relaxation": {"source": "a measured one from the Crystallography Open Database", "space_group": "P2_1", "cell": {"a": 7.559, "b": 9.357, "c": 9.421, "beta": 96.52}, "sites": [["C", "2a", 0.0048, 0, 0.1437], ["C", "2a", 0.0246, 0.5862, 0.7427], ["C", "2a", 0.0884, 0.3727, 0.8768], ["C", "2a", 0.1447, 0.5474, 0.6498], ["C", "2a", 0.1981, 0.0728, 0.7071], ["C", "2a", 0.2105, 0.3317, 0.7849], ["C", "2a", 0.2367, 0.4202, 0.6719], ["C", "2a", 0.2999, 0.1857, 0.8009], ["C", "2a", 0.3021, 0.9114, 0.5121], ["C", "2a", 0.3386, 0.9715, 0.6601], ["C", "2a", 0.3707, 0.7149, 0.0157], ["C", "2a", 0.3825, 0.7643, 0.1697], ["C", "2a", 0.4476, 0.2182, 0.0367], ["C", "2a", 0.4919, 0.5588, 0.3171], ["H", "2a", 0.0689, 0.3139, 0.9531], ["H", "2a", 0.0862, 0.0268, 0.0816], ["H", "2a", 0.115, 0.0352, 0.753], ["H", "2a", 0.133, 0.1142, 0.624], ["H", "2a", 0.1636, 0.6061, 0.5733], ["H", "2a", 0.1857, 0.8688, 0.5002], ["H", "2a", 0.272, 0.7432, 0.213], ["H", "2a", 0.284, 0.7752, 0.96], ["H", "2a", 0.3074, 0.9866, 0.4435], ["H", "2a", 0.3177, 0.3937, 0.6095], ["H", "2a", 0.321, 0.6212, 0.007], ["H", "2a", 0.351, 0.8872, 0.733], ["H", "2a", 0.3897, 0.8401, 0.4979], ["H", "2a", 0.404, 0.3182, 0.046], ["H", "2a", 0.407, 0.8632, 0.181], ["H", "2a", 0.443, 0.1782, 0.133], ["O", "2a", 0.3184, 0.1369, 0.9459], ["O", "2a", 0.3463, 0.524, 0.3502], ["N", "2a", 0.4744, 0.1843, 0.7482], ["Cl", "2a", 0.0947, 0.2454, 0.2855]]}}, "values": {"formation_energy_eV_per_atom": -0.195, "energy_above_hull_meV_per_atom": 193, "cohesive_energy_eV_per_atom": 4.82, "band_gap_eV": 4.46, "gap_is_direct": false, "least_direct_gap_eV": 4.49, "density_g_per_cm3": 1.43, "volume_Å3_per_atom": 9.06, "magnetic_order": "none", "covalent_groups_of_non_metals_per_formula_unit": {"C14H16ClNO2": 1}, "dimensions_of_bonding": 0, "is_polar": true, "nearest_neighbours_Å": {"C–H": 1.08, "C–O": 1.22, "C–N": 1.37, "C–C": 1.39, "C–Cl": 1.74}, "neighbours": {"C1, C3, C4 and C7": "1 H at 1.08 Å and 2 C at 1.39 Å (C–C–C 119 to 121°)", "C2": "2 C at 1.39 Å (121° apart) and 1 Cl at 1.74 Å", "C5 and C11": "2 H at 1.09 Å (108° apart) and 2 C at 1.52 to 1.53 Å (C–C–C 105 to 110°)", "C6": "3 C (2 at 1.39 and 1 at 1.52 Å)", "C8": "1 O at 1.43 Å, 1 N at 1.45 Å and 2 C at 1.52 and 1.53 Å", "C9": "3 H at 1.09 Å and 1 C at 1.52 Å", "C10": "1 H at 1.10 Å and 3 C (2 at 1.52 and 1 at 1.53 Å)", "C12": "2 H at 1.09 Å (109° apart), 1 N at 1.45 Å and 1 C at 1.52 Å (N–C–C 108°)", "C13": "2 H at 1.09 and 1.10 Å (108° apart), 1 O at 1.44 Å and 1 C at 1.52 Å (O–C–C 111°)", "C14": "1 O at 1.22 Å, 1 N at 1.37 Å and 1 C at 1.52 Å", "H1, H2, H3, H4, H5, H6, H7, H8, H9, H10, H11, H12, H13, H14, H15 and H16": "1 C at 1.08 to 1.10 Å", "O1": "2 C at 1.43 and 1.44 Å (112° apart)", "O2": "1 C at 1.22 Å", "N": "3 C (1 at 1.37 and 2 at 1.45 Å)", "Cl": "1 C at 1.74 Å"}, "lowest_mixture_of_other_formulas": [{"formula": "C", "share_of_atoms": 0.353}, {"formula": "CH4", "space_group": "I-43m", "share_of_atoms": 0.294, "formation_energy_eV_per_atom": -0.258, "structure_is_from": "the Materials Project"}, {"formula": "H2O", "space_group": "R-3", "share_of_atoms": 0.176, "formation_energy_eV_per_atom": -1.067, "structure_is_from": "the Materials Project"}, {"formula": "NH4Cl", "space_group": "P-43m", "share_of_atoms": 0.176, "formation_energy_eV_per_atom": -0.706, "structure_is_from": "the Materials Project"}], "energy_above_that_mixture_meV_per_atom": 193}, "measured": ["Measured at 294 K: a = 7.559 Å, b = 9.357 Å, c = 9.421 Å and β = 96.52° (Journal of the Chemical Society, Perkin Transactions 2, 1999; COD 7213178). The relaxed volume is 7.0% smaller. In the measured cell, the relaxed fractional coordinates put every atom but H within 0.13 Å of its measured place, and every H within 0.27 Å. A measured place of H is often rough, above all where it was found with X-rays, which hardly see H and put it too near the atom that it is bonded to."], "notes_on_the_results": {"notes": ["DFT reaches this structure both by itself and after a learned potential has taken the relaxation's first steps. No distortion of lower symmetry was looked for, except any that an order of spins or orbitals brings, so the crystal may be unstable against one.", "Its volume ends 7% smaller than in the measured structure from which it began. The calculation leaves out thermal and zero-point expansion.", "The strongest bonds, judged by their lengths, form separate C₁₄H₁₆O₂NCl groups, and the shortest contact between those is H–H at 2.16 Å. Between atoms other than H it is O–Cl at 3.03 Å.", "No moments survive from a start with parallel spins.", "The band gap is indirect, from Γ to the zone-boundary point k = (0.5, 0, 0). The least direct gap lies at Γ. Here k is in the reciprocal axes of the conventional cell."]}, "run_times": {"relaxation_and_ground_state": ["The learned potential PET-MAD, first guess at the structure, which DFT may not use (68 atoms): 59 s on 4 vCPUs (AMD EPYC).", "r²SCAN+rVV10 single point, 2 runs (68 atoms, 16 k-points, spin-polarised): 28 to 33 s each on 16 vCPUs (Intel Xeon).", "r²SCAN+rVV10 relaxation, 3 runs (68 atoms): from 39 s (60 k-points, 2 steps) to 83 s (16 k-points, 12 steps) on 16 vCPUs (Intel Xeon), summing to 2.8 min.", "r²SCAN+rVV10 single point with band energies, 3 runs (68 atoms, 16 k-points): from 26 s (bands at 9 k-points) to 58 s (bands at 69 k-points) on 16 vCPUs (Intel Xeon), summing to 2.2 min.", "Together these used 1.7 vCPU-hours."]}}